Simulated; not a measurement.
{"material": "amorphous Ti₃₅Si₃₃Nb₃₂ oxide", "nominal_atomic_percent": {"Nb": 10.13, "O": 68.35, "Si": 10.44, "Ti": 11.08}, "how_its_cells_were_made": "The learned potential PET-MAD-S 1.6 cooled 6 melts of about 99 atoms (starting temperature 3900 to 4300 K) at 86 to 94 K/ps, with its pressure corrected to DFT's, to 45% of their starting temperature, and then to 300 K in a few ps. VASP, in r²SCAN+rVV10 without spin, then relaxed each glass's atoms and volume at 0 K. Springs kept the hot anions from pairing. So fast a quench leaves more disorder than a real glass has, and the composition may really crystallise or unmix.", "cell": "Number 1 of 6. One cell's values scatter about the glass's.", "atoms_in_the_cell": {"Nb": 10, "O": 67, "Si": 10, "Ti": 11}, "structure": {"method": "A learned potential's quench, last relaxed in r²SCAN+rVV10 by our DFT code.", "cubic_cell_side_angstrom": 11.063, "positions_angstrom": {"Nb": [[1.59, 10.76, 8.71], [3.29, 4.81, 9.55], [7.23, 2.6, 3.45], [10.85, 9.18, 5.6], [10.39, 4.91, 8.34], [10.36, 8.58, 8.75], [7.53, 8.32, 0.28], [6.87, 2.26, 6.87], [0.04, 5.01, 0.73], [6.87, 5.72, 8.85]], "O": [[3.25, 6.68, 1.25], [4.29, 0.18, 1.16], [10.59, 9.93, 3.46], [9.34, 5.29, 1.25], [8.12, 9.71, 4.12], [3.38, 9.27, 3.11], [3.99, 9.04, 5.79], [8.59, 2.15, 10.1], [6.99, 4.13, 7.46], [7.25, 3.44, 5.27], [3.37, 0.35, 4.65], [1.46, 1.2, 7.57], [0.96, 9.05, 9.9], [0.88, 9.19, 7.4], [6.71, 7.28, 9.87], [2.69, 3.06, 5.58], [9.1, 2.29, 3.96], [8.58, 1.48, 7.26], [2.66, 5.91, 4.86], [9.6, 5.2, 6.62], [7.01, 6.57, 1.16], [10.48, 10.98, 5.93], [2.71, 3.42, 8.5], [1.5, 4.8, 1.92], [4.75, 7.06, 3.46], [10.85, 3.07, 0.73], [5.82, 8.92, 1.4], [11.04, 2.54, 5.86], [3.9, 4.69, 2.95], [1.25, 4.97, 7.03], [2.42, 0.26, 10.3], [8.07, 6.0, 4.65], [8.76, 5.23, 9.19], [4.97, 5.19, 8.95], [9.81, 7.84, 4.25], [10.64, 10.94, 8.66], [9.57, 8.71, 7.04], [10.88, 6.86, 8.56], [8.78, 8.59, 1.77], [3.49, 4.26, 0.29], [3.06, 9.91, 7.91], [2.56, 6.52, 9.65], [0.5, 1.97, 3.37], [5.3, 2.32, 3.67], [0.54, 6.96, 0.65], [3.07, 9.05, 0.52], [7.14, 0.98, 5.11], [1.64, 9.26, 5.26], [2.58, 7.31, 7.04], [6.79, 4.37, 2.87], [5.06, 1.84, 6.45], [7.06, 0.55, 2.62], [10.77, 3.07, 8.19], [10.58, 4.48, 4.1], [0.52, 4.84, 10.01], [9.06, 8.42, 10.1], [5.16, 5.22, 5.31], [10.0, 0.43, 1.33], [6.25, 1.6, 0.2], [6.37, 2.11, 8.73], [6.92, 6.58, 7.24], [8.15, 2.84, 1.63], [6.85, 4.12, 10.6], [1.72, 11.02, 1.72], [0.35, 6.95, 5.68], [7.18, 10.15, 10.9], [5.58, 10.07, 4.12]], "Si": [[2.88, 10.68, 0.67], [6.97, 10.82, 4.09], [4.01, 9.93, 4.46], [4.13, 5.74, 4.19], [3.06, 5.1, 1.64], [10.56, 2.85, 4.33], [1.75, 6.26, 6.14], [2.58, 8.9, 6.65], [9.24, 8.97, 3.24], [7.0, 2.52, 10.16]], "Ti": [[1.59, 3.05, 6.96], [0.22, 0.37, 2.56], [7.52, 4.87, 1.27], [9.43, 2.03, 0.64], [6.91, 5.27, 5.83], [1.89, 7.72, 10.87], [4.07, 1.98, 4.96], [9.87, 5.94, 4.98], [6.1, 0.01, 1.01], [4.3, 8.13, 2.06], [10.34, 1.2, 7.3]]}}, "density": {"method": "The volume that VASP's r²SCAN+rVV10 gave after the learned potential's quench.", "known_error": "It was 4% from the measured density (root mean square) in 45 oxide glasses and dense films.", "g_per_cm3": 3.44}, "thermal_conductivity": {"method": "Calculated by the harmonic theory of Allen and Feldman, in r²SCAN+rVV10 without spin, by our plane-wave PAW DFT code. That relaxed the cell's atoms again at its volume, to 0.003 eV/Å, and found its force constants by perturbation theory, at 500 eV and Γ. They were interpolated to 4×4×4 wavevectors, with the long-ranged forces of the Born charges. A mode's diffusivity sums its couplings to the others by the heat flux, and we gave that sum's delta function a Gaussian's standard deviation of 1.3 meV, which is four spacings of the lower half of the modes. The modes have Bose–Einstein statistics, and the structure is frozen at every temperature. Anharmonicity, the long free paths of sound waves, any electrons' heat and a film's interfaces are left out.", "known_error": "It usually reads low, and it failed its check on films. For about 55 bulk oxide glasses at room temperature, it gave a median 0.8 of the measured value, and 0.65 to 1.1 for eight in ten. About a quarter of those were measured as diffusivities, which we multiplied by our own heat capacities. For 19 oxide and nitride films the median was 0.8 too, but that range was 0.5 to 1.6, and it predicted the changes between one laboratory's films no better than assuming none. In–Zn and In–Ga–Zn oxides read 0.45 to 0.75, and no oxide of Hf or Zr could be checked. Other temperatures are nearly unchecked, and the cold values can be much lower still, as Si₃N₄'s was at 100 K.", "cautions": ["Some of these results are doubtful; see the notes after them."], "at_300_k_w_per_m_k": 0.768, "along_x_y_and_z_at_300_k_w_per_m_k": [0.769, 0.763, 0.772], "by_temperature_w_per_m_k": {"100 K": 0.376, "150 K": 0.522, "200 K": 0.628, "250 K": 0.707, "300 K": 0.768, "400 K": 0.851, "500 K": 0.901, "600 K": 0.933}, "notes_on_the_results": {"cautions": ["In this cell, some interpolated modes away from Γ are imaginary, and are left out."]}}, "dielectric_response": {"method": "Perturbation theory in r²SCAN+rVV10 by our DFT code, on a shifted 2×2×2 mesh, with the ions' part from the harmonic modes at Γ. One soft mode can dominate that part in a cell.", "known_error": "These weren't themselves checked against measurements. In 356 oxide cells both constants were a median 2% above those of a method in VASP, whose static constant erred by about 25% against measured oxides. That one was 1.6 to 1.8 times too high for five of nine films with much La or Zr, and only 0.4 to 0.6 of the four highest measured constants, those of Nb₂O₅, SrTa₂O₆, LaLuO₃ and a bismuth borate.", "electronic_dielectric_constant": 3.82, "static_dielectric_constant": 13.3, "mean_born_charges_e": {"Nb": 6.0, "O": -2.23, "Si": 3.84, "Ti": 4.66}}, "run_times": ["r²SCAN+rVV10 relaxation, perturbation theory with a field and Allen–Feldman sums in our DFT code (98 atoms): 418 s on 16 vCPUs (AMD EPYC)."]}